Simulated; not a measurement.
{"formula": "KTcO4", "space_group": "I4_1/a", "property": "band gap", "method": {"name": "HSE06, without phonons or spin–orbit coupling, but for the values that name the coupling", "program": "dft"}, "caution": "The crystal's structure or ground state is in some doubt; see the notes after the results.", "values": {"band_gap_eV": 4.77, "gap_type": "direct", "valence_top_at": "Γ", "conduction_bottom_at": "Γ", "least_direct_gap_eV": 4.77, "band_gap_with_spin_orbit_eV": 4.76}, "structure": {"origin_choice": 2, "cell": {"a": 5.657, "c": 12.62}, "sites": [["K", "4a", 0, 0.25, 0.125], ["Tc", "4b", 0, 0.25, 0.625], ["O", "16f", 0.1198, 0.0314, 0.7024]], "relaxed_in": "r²SCAN", "starting_structure": "a calculated one from the Materials Project"}, "ground_state": {"method": "r²SCAN", "program": "dft", "energy_above_hull_meV_per_atom": 0, "band_gap_eV": 3.73, "magnetic_order": "none"}, "notes_on_the_results": {"notes": ["The gap with spin–orbit coupling is HSE06's, less the 0.01 eV that the coupling takes from the gap in r²SCAN on this structure.", "The remaining notes are on the crystal's structure and ground state.", "Learned potentials relaxed some other structures of this formula and put them higher, and DFT didn't calculate them, so one may still be lower."], "on_the_method": {"known_error": "In our tests on 35 oxides of early transition metals to which it gave over 4 eV, HSE06's gap was always wider than the measured one, mostly an edge of absorption, by 1.0 eV on average."}}, "run_times": {"this_property": ["HSE06 single point with band energies (12 atoms, 32 k-points, bands at 2 k-points): 11 s on 16 vCPUs (AMD EPYC).", "r²SCAN+SOC single point with band energies (12 atoms, 4×4×4 k-mesh, with a search for the band edges over many further k-points): 9 s on 16 vCPUs (AMD EPYC).", "Together these used 5.3 vCPU-minutes.", "Of these, the runs added for a study of the band edges with spin–orbit coupling (methods run: r²SCAN+SOC) used 2.4 vCPU-minutes.", "A calculation may also rest on runs that weren't added for it."]}}